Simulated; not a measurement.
{"formula": "Pd2Bi", "space_group": "I4/mmm", "property": "electric field gradients and quadrupole couplings", "method": {"name": "r²SCAN", "program": "our DFT code", "known_error": "In our tests on 74 crystals, 83 quadrupole couplings of various elements lay typically 10% from the measured ones, and within 25% four times in five, though small ones can be far off."}, "notes": ["The gradients are for atoms at rest. Vzz is the tensor's principal value of largest size. A coupling is the size of eQVzz/h, for the isotope's tabulated quadrupole moment Q (Stone, IAEA, INDC(NDS)-0833, 2021, and for Bi arXiv:2503.19488). The gradients are calculated with harder PAW data than usual, which can change the gradients at elements other than Bi by about a tenth.", "Spin–orbit coupling is left out, which can move the gradients at and beside Bi. In our tests it moved some heavy elements' by next to nothing, and Bi's in Bi₂Se₃ by over half.", "The gradient at Pd is what is left of large parts that cancel. In our repeats of gradients over 0.3 × 10²¹ V/m² that passed our other checks, our DFT code's and VASP's sizes differed by over a quarter at 3 of 36 sites of Pd and 12 of 55 of Pt."], "caution": "Some of these results are doubtful; see the notes after them.", "values": {"sites": {"Pd": {"Vzz_1e21_V_per_m2": -1.0, "asymmetry": 0.0, "isotope": "105Pd", "quadrupole_coupling_size_MHz": 16.0, "highest_NQR_line_MHz": 4.79}, "Bi": {"Vzz_1e21_V_per_m2": -28.2, "asymmetry": 0.0, "Vzz_axis": "along c (towards a neighbouring Pd)", "isotope": "209Bi", "quadrupole_coupling_size_MHz": 287, "highest_NQR_line_MHz": 47.9}}}, "structure": {"cell": {"a": 3.615, "c": 8.535}, "sites": [["Pd", "4e", 0, 0, 0.33], ["Bi", "2a", 0, 0, 0]], "relaxed_in": "r²SCAN", "starting_structure": "a calculated one from the Alexandria database"}, "ground_state": {"method": "r²SCAN", "program": "our DFT code", "energy_above_hull_meV_per_atom": 31, "magnetic_order": "none"}, "notes_on_the_results": {"notes": ["By Löwdin's projections, Bi's p orbital along the axis of Vzz holds 1.12 electrons, and the two across it 0.99 each on average. These counts move charge from anions to cations, so they compare only between sites with like neighbours, and to about 0.03 electron. In our tests an imbalance of under 0.2 electron followed the gradient poorly.", "At Pd, a coarser mesh of k-points may change the gradient by up to a quarter, or by 0.04 × 10²¹ V/m² where it is small.", "The remaining notes are on the crystal's structure and ground state.", "Only estimates put some other structures of this formula higher, so one may still be lower. They rest partly on a stored DFT result in our DFT code's r²SCAN+rVV10, shifted by a fit to the scale of our DFT code's r²SCAN, and partly on a structure that a learned potential relaxed, and DFT didn't."]}, "run_times": {"this_property": ["Our DFT code, r²SCAN single point with electric field gradients (3 atoms, 18,432 k-points, 800 eV cutoff): 23 s on 16 vCPUs (AMD EPYC).", "Our DFT code, r²SCAN single point with electric field gradients (3 atoms, 7,776 k-points, 800 eV cutoff): 42 s on 4 vCPUs (AMD EPYC).", "Our DFT code, r²SCAN single point (3 atoms, 3,888 k-points): 18 s on 4 vCPUs (AMD EPYC).", "Together these used 10 vCPU-minutes."]}}